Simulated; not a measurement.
{"formula": "AlSnF5", "space_group": "Immm", "property": "electric field gradients and quadrupole couplings", "method": {"name": "r²SCAN", "program": "dft", "known_error": "In our tests on 74 crystals, 83 quadrupole couplings of various elements lay typically 10% from the measured ones, and within 25% four times in five, though small ones can be far off."}, "notes": ["The gradients are for atoms at rest. Vzz is the tensor's principal value of largest size. A coupling is the size of eQVzz/h, for the isotope's tabulated quadrupole moment Q (Stone, IAEA, INDC(NDS)-0833, 2021). A site's number counts its element's sites in the structure's order.", "Spin–orbit coupling is left out, which can move the gradients at and beside Sn. In our tests it moved some heavy elements' by next to nothing, and Bi's in Bi₂Se₃ by over half.", "The remaining notes are on the crystal's structure and ground state.", "The gap of a halide in r²SCAN is typically 25 to 35% too narrow, by our tests."], "caution": "Some of these results are doubtful; see the notes after them.", "values": {"sites": {"Al": {"Vzz_1e21_V_per_m2": -1.89, "asymmetry": 0.78, "Vzz_axis": "along c (towards a neighbouring F)", "isotope": "27Al", "quadrupole_coupling_size_MHz": 6.71, "highest_NQR_line_MHz": 1.84}, "Sn": {"Vzz_1e21_V_per_m2": -5.11, "asymmetry": 0.71}, "F1": {"Vzz_1e21_V_per_m2": 12.0, "asymmetry": 0.24}, "F2": {"Vzz_1e21_V_per_m2": 6.98, "asymmetry": 0.9}, "F3": {"Vzz_1e21_V_per_m2": 9.5, "asymmetry": 0.01}}}, "structure": {"cell": {"a": 3.73, "b": 6.815, "c": 8.168}, "sites": [["Al", "2a", 0, 0, 0], ["Sn", "2c", 0.5, 0.5, 0], ["F", "2b", 0, 0.5, 0.5], ["F", "4g", 0, 0.2676, 0], ["F", "4i", 0, 0, 0.2168]], "relaxed_in": "r²SCAN", "starting_structure": "a calculated one from the Materials Project"}, "ground_state": {"method": "r²SCAN", "program": "dft", "energy_above_hull_meV_per_atom": 97, "magnetic_order": "none"}, "notes_on_the_results": {"notes": ["By Löwdin's projections, Al's p orbital along the axis of Vzz holds 0.37 electrons, and the two across it 0.37 each on average. These counts move charge from anions to cations, so they compare only between sites with like neighbours, and to about 0.03 electron. In our tests an imbalance of under 0.2 electron followed the gradient poorly.", "Where the asymmetry is near 1, Vzz's sign and axis say little."]}, "run_times": {"this_property": ["r²SCAN single point with electric field gradients (7 atoms, 360 k-points): 8 s on 4 vCPUs (AMD EPYC).", "r²SCAN single point (7 atoms, 360 k-points): 9 s on 4 vCPUs (AMD EPYC).", "Together these used 68 vCPU-seconds."]}}